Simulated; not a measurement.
{"formula": "Zr4TiTe8", "space_group": "C2/m", "property": "relaxed structure and formation energy", "method": {"name": "r²SCAN+rVV10", "program": "dft"}, "notes": ["A learned potential took the relaxation's first steps, and DFT finished it. No distortion of lower symmetry was looked for, except any that an order of spins or orbitals brings, so the crystal may be unstable against one.", "The values with spin–orbit coupling rest on a further run, with no atom moved and the spins started along c. All the others leave it out.", "The hull is built from a list of measured and predicted phases of these elements, in the same method. Most of those were relaxed by a learned potential and then loosely by DFT, which in a few left the potential's cell as it was.", "In our tests the cohesive energies of 22 transition metals missed by 0.4 eV per atom on average, and a compound carries its elements' errors in proportion.", "The states at the Fermi level are averaged over about 0.1 eV.", "A label such as Zr1 counts that element's sites, in the structure's order.", "The formation energy is relative to ω-Zr (lower in r²SCAN+rVV10 than its usual form), ω-Ti (lower in r²SCAN+rVV10 than its usual form) and trigonal Te.", "Our list of phases has no other structure of this formula, so none was compared.", "r²SCAN+rVV10 can give a metal moments that are too large, or that the real one lacks, and can choose the wrong order."], "structure": {"cell": {"a": 13.293, "b": 7.99, "c": 9.576, "beta": 133.78}, "sites": [["Zr", "4g", 0, 0.2623, 0], ["Zr", "4i", 0.2511, 0, 0.5099], ["Ti", "2c", 0, 0, 0.5], ["Te", "4i", 0.0487, 0, 0.8366], ["Te", "4i", 0.4485, 0, 0.1686], ["Te", "8j", 0.2, 0.2558, 0.6701]], "relaxed_in": "r²SCAN+rVV10", "before_relaxation": {"source": "a guess, made by putting other elements into another crystal's structure, and relaxing or resizing it with learned potentials", "space_group": "C2/m", "cell": {"a": 13.31, "b": 8.074, "c": 9.635, "beta": 133.49}, "sites": [["Zr", "4g", 0, 0.263, 0], ["Zr", "4i", 0.2486, 0, 0.5095], ["Ti", "2c", 0, 0, 0.5], ["Te", "4i", 0.0476, 0, 0.8366], ["Te", "4i", 0.4507, 0, 0.1683], ["Te", "8j", 0.2006, 0.2557, 0.6693]]}}, "values": {"formation_energy_eV_per_atom": -1.052, "energy_above_hull_meV_per_atom": 0, "cohesive_energy_eV_per_atom": 4.81, "band_gap_eV": 0.0, "states_at_fermi_level_per_eV_per_atom": 0.42, "unenhanced_sommerfeld_coefficient_mJ_per_K2_per_mol_of_atoms": 1.0, "density_g_per_cm3": 6.48, "volume_Å3_per_atom": 28.24, "magnetic_order": "antiferromagnetic", "kind_of_order_is_decided_in_this_method": true, "net_moment_μB_per_formula_unit": 0.0, "formation_energy_with_spin_orbit_eV_per_atom": -1.045, "band_gap_with_spin_orbit_eV": 0.0, "states_at_fermi_level_with_spin_orbit_per_eV_per_atom": 0.43, "dimensions_of_bonding": 3, "is_polar": false, "nearest_neighbours_Å": {"Ti–Te": 2.81, "Zr–Te": 2.87}, "neighbours": {"Zr1": "6 Te (2 at 2.87, 2 at 2.91 and 2 at 2.94 Å) and 3 Zr (1 at 3.80 and 2 at 3.88 Å) [ZrTe₆ octahedron, angles 84 to 97°]", "Zr2": "6 Te (3 at 2.90, 1 at 2.93 and 2 at 2.96 Å) and 1 Ti at 3.27 Å [ZrTe₆ octahedron, angles 83 to 95°]", "Ti": "6 Te at 2.81 Å and 2 Zr at 3.27 Å [TiTe₆ octahedron, angles 87 to 93°]", "Te1": "1 Ti at 2.81 Å and 3 Zr (1 at 2.93 and 2 at 2.94 Å)", "Te2": "3 Zr (2 at 2.87 and 1 at 2.90 Å)", "Te3": "1 Ti at 2.81 Å and 3 Zr (1 at 2.90, 1 at 2.91 and 1 at 2.96 Å)"}, "lowest_mixture_of_other_formulas": [{"formula": "Zr5Te8", "space_group": "C2/m", "share_of_atoms": 0.667, "formation_energy_eV_per_atom": -1.08, "structure_is_by_analogy": true}, {"formula": "Ti3Te4", "space_group": "C2/m", "share_of_atoms": 0.179, "formation_energy_eV_per_atom": -0.875, "structure_is_from": "the Materials Project"}, {"formula": "ZrTe2", "space_group": "P-3m1", "share_of_atoms": 0.154, "formation_energy_eV_per_atom": -1.057, "structure_is_from": "the Materials Project"}], "energy_above_that_mixture_meV_per_atom": -13}, "notes_on_the_results": {"notes": ["Through its 6 Te, Zr1 shares edges with 6 Zr, and corners with 4 Ti. Through its 6 Te, Zr2 shares a face with 1 Ti, edges with 6 Zr, and corners with 2 Ti. Through its 6 Te, Ti shares faces with 2 Zr, and corners with 12 Zr.", "The relaxed crystal is itself among the listed phases, one built by analogy with a form of LiZr₄Te₈."], "on_the_method": {"known_error": "On compounds with a large volume per atom in our tests, it missed measured formation enthalpies by 0.06 eV per atom and volumes by 1.7% on average. Its competing phases and elements may have used any of our builds. Put on one zero, their energies agreed within 0.13 meV per atom in nine of ten, but about one magnetic run in fifty ended in another state."}}, "run_times": {"relaxation_and_ground_state": ["The learned potential PET-MAD, first guess at the structure, which DFT may not use (13 atoms): 14 s on 4 vCPUs (AMD EPYC).", "r²SCAN+rVV10 single point (13 atoms, 3×3×3 k-mesh, spin-polarised): 28 s on 4 vCPUs (AMD EPYC).", "r²SCAN+rVV10 single point, 13 runs: from 8 s (13 atoms, 96 k-points, light settings) to 1.8 min (26 atoms, 50 k-points, spin-polarised, light settings) on 16 vCPUs, summing to 8.1 min.", "r²SCAN+rVV10 relaxation, 3 runs: from 23 s (13 atoms, 108 k-points, 6 steps) to 71 s (26 atoms, 64 k-points, spin-polarised, 4 steps) on 16 vCPUs (AMD EPYC), summing to 2.2 min.", "r²SCAN+rVV10 single point with band energies (26 atoms, 128 k-points, bands at 121 k-points, spin-polarised): 3.5 min on 16 vCPUs (AMD EPYC).", "r²SCAN+rVV10 single point with density of states, 2 runs (26 atoms, 30 k-points, 240-point k-mesh for the density of states, spin-polarised): 85 s to 1.7 min each on 16 vCPUs (AMD EPYC).", "r²SCAN+rVV10+SOC single point with density of states (26 atoms, 30 k-points, 240-point k-mesh for the density of states): 3.6 min on 16 vCPUs (AMD EPYC).", "Together these used 5.5 vCPU-hours."]}}